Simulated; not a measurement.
{"formula": "PrIr3B2", "space_group": "P6/mmm", "property": "Mössbauer parameters", "of": {"nucleus": "193Ir"}, "method": {"name": "r²SCAN", "program": "our DFT code", "known_error": "These runs use's own PAW data, which differ from the ground state's."}, "notes": ["Spin–orbit coupling is left out, which can move the gradients at and beside Ir. In our tests it moved some heavy elements' by next to nothing, and Bi's in Bi₂Se₃ by over half.", "The remaining notes are on the crystal's structure and ground state.", "Pr is calculated as trivalent, with its 4f electrons held in the core, so their moment and levels are left out. Its PAW file is pslibrary's, regenerated with an added f projector that was set by agreement with VASP.", "The ground state's values with spin–orbit coupling are our DFT code's without it, plus the changes that VASP finds in r²SCAN, since our DFT code can't add it with our PAW files that hold 4f electrons in the core."], "structure": {"cell": {"a": 5.553, "c": 3.099}, "sites": [["Pr", "1a", 0, 0, 0], ["Ir", "3g", 0.5, 0, 0.5], ["B", "2c", "1/3", "2/3", 0]], "relaxed_in": "r²SCAN", "starting_structure": "a measured one from the Crystallography Open Database"}, "values": {"sites": {"Ir": {"isomer_shift_mm_per_s": -0.03, "quadrupole_splitting_mm_per_s": 1.75, "Vzz_1e21_V_per_m2": 11.1, "asymmetry": 0.41, "Vzz_axis": "along c"}}}, "ground_state": {"method": "r²SCAN", "program": "our DFT code", "energy_above_hull_meV_per_atom": 39, "magnetic_order_without_4f_moments": "none"}, "notes_on_the_results": {"notes": ["The parameters are for atoms at rest. Velocities are for the γ ray of 73 keV. The splitting has the sign of eQVzz, for the ground level's tabulated quadrupole moment Q of +751 mb (Stone, IAEA, INDC(NDS)-0833, 2021).", "By Löwdin's projections in our DFT code, Ir's d orbitals hold 7.86 electrons, and dxy + dx²−y² − (dxz + dyz)/2 − dz² is +0.08, with z along the axis of Vzz. These counts move charge from anions to cations, so they compare only between sites with like neighbours, and to about 0.03 electron. A positive imbalance makes Vzz more positive, but uneven p orbitals, which aren't counted, often outweigh it.", "The isomer shift is against Ir metal, from the density at the nucleus by a straight line that is fitted to the measured shifts of 7 sites. So few sites make the known error itself unsure, and five of them are complex ions, which we calculated in salts of our own choice. Any hyperfine field from the 4f moments of Pr is left out."]}, "run_times": {"this_property": ["Our DFT code, r²SCAN single point with electric field gradients (6 atoms, 5,850 k-points): 36 s on 4 vCPUs (Intel Xeon).", "Our DFT code, r²SCAN single point with electric field gradients on a coarser k-mesh as a check (6 atoms, 3,024 k-points): 18 s on 4 vCPUs (Intel Xeon).", "Our DFT code, r²SCAN single point (6 atoms, 1,296 k-points): 9 s on 4 vCPUs (AMD EPYC).", "Together these used 4.2 vCPU-minutes."]}}